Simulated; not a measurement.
{"formula": "BiInS3", "space_group": "P2_1/m", "property": "point defect", "of": {"defect": "In on Bi's site"}, "method": {"name": "HSE06 supercell at one k-point, with the atoms held where r²SCAN+rVV10 left them after a search in PBEsol, and corrected for its size", "program": "VASP 6.6.1, with our DFT code for the band gap and the permittivities, and pydefect 0.10.1 for the correction", "known_error": "This sort of defect wasn't checked systematically, but donors' levels deeper than 0.1 eV were 0.3 eV from measured ones on average, and anion vacancies' 0.5 eV."}, "notes": ["Charges from 0 to −2 were calculated, in a supercell of 50 atoms whose images lie 10.2 Å apart. There, at one mean-value k-point, away from Γ, VASP relaxed eight defect structures with PBEsol, and then, with r²SCAN+rVV10, the best at each charge that the defect held. A relaxation stops, often at its first step in the second functional, once it is predicted to gain under 4 meV more in the first or 8 meV in the second, and that gain is counted. One that runs out of steps may have up to 50 meV left. The size correction (after Kumagai and Oba) uses a static permittivity of 14 to 48 by axis.", "Only the nearest neighbours are listed, so longer bonds may be left out.", "The remaining notes are on the crystal's structure and ground state.", "Without spin–orbit coupling, the gap in r²SCAN+rVV10 of a compound of Pb, Bi or Po can be far wider than the real one, as it is in PbTe and Bi₂Te₃.", "With spin–orbit coupling a gap in r²SCAN+rVV10 is usually too narrow, so it needn't be nearer the real one than the gap without."], "caution": "Some of these results are doubtful; see the notes after them.", "structure": {"cell": {"a": 6.535, "b": 3.887, "c": 9.791, "beta": 92.66}, "sites": [["Bi", "2e", 0.1092, 0.25, 0.3512], ["In", "2e", 0.7436, 0.25, 0.9946], ["S", "2e", 0.0713, 0.25, 0.851], ["S", "2e", 0.4269, 0.25, 0.1474], ["S", "2e", 0.748, 0.25, 0.4799]], "relaxed_in": "r²SCAN+rVV10", "starting_structure": "a calculated one from the Materials Project"}, "values": {"host_band_gap_eV": 1.97, "stable_charges": [0], "further_charges_may_be_stable": true, "transition_levels": []}, "ground_state": {"method": "r²SCAN+rVV10", "program": "our DFT code", "energy_above_hull_meV_per_atom": 29, "magnetic_order": "none"}, "notes_on_the_results": {"notes": ["VASP then ran HSE06 on three of the defect's structures and on the perfect cell, with the atoms held. Those are the states that were stable in r²SCAN or might become so, and the hybrid hasn't tested any other charge. The valence-band top is the perfect cell's highest level, moved by r²SCAN's step from its k-point to the true top, and the gap of 2.0 eV is HSE06's by our DFT code. These values leave out spin–orbit coupling, which narrows the ground state's gap by 0.50 eV.", "The defect is neutral at every Fermi level, with no level found in the gap. No positive state was found to be stable in the gap. No negative state was found to be stable in the gap (though the crossing (0/−1) lies only 0.08 eV inside the conduction band).", "Counting from the valence-band top, the study from r²SCAN+rVV10's energies, in the same gap, has no level in the gap.", "At a charge of 0, it has 6 S at 2.59 to 2.75 Å, where Bi had 6 S at 2.69 to 2.98 Å.", "No run was made at a positive charge, since the search stops where PBEsol shows no level of the defect's own for more holes, so such a state isn't ruled out. Not every starting structure settled in the search for a distortion that traps a hole at a charge of −2, so a lower state at a charge of −1 may have been missed.", "The remaining notes are on the crystal's structure and ground state.", "The crystal lies 29 meV per atom above another structure of this formula, one built by analogy with a form of InSbS₃, in space group Pnma."]}, "run_times": {"this_property": ["Our DFT code, r²SCAN single point, 2 runs (10 atoms): 7 s (36 k-points) and 39 s (150 k-points) on 4 vCPUs.", "Our DFT code, r²SCAN single point with band energies (10 atoms, 36 k-points, bands at 102 k-points): 7 s on 16 vCPUs (Intel Xeon).", "Our DFT code, r²SCAN single point with band energies, 4 runs (10 atoms): from 8 s (72 k-points, bands at 4 k-points) to 15 s (36 k-points, bands at 46 k-points) on 4 vCPUs (Intel Xeon), summing to 48 s.", "Our DFT code, HSE06 single point with band energies (10 atoms, 36 k-points, bands at 5 k-points): 73 s on 16 vCPUs (AMD EPYC).", "Our DFT code, r²SCAN DFPT Γ-point phonons, permittivity and Born charges with their ground state (10 atoms, 60 k-points, further k-points of its own for the field's response): 84 s on 4 vCPUs (AMD EPYC 9R45).", "pydefect, finite-size charge corrections, 9 runs: 2 to 3 s each on 4 vCPUs, summing to 20 s.", "Its runs, timed or not, include those on the perfect crystal, and the semilocal search for the defect's structures."]}}